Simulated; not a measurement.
{"formula": "Ru5Si3", "space_group": "Cm", "property": "electric field gradients and quadrupole couplings", "method": {"name": "r²SCAN", "program": "dft", "known_error": "In our tests on 74 crystals, none a known magnet or with a U, 83 quadrupole couplings lay typically 10% from the measured ones, but small ones can be far off, and in four salts with nearly degenerate d orbitals Fe's Mössbauer splittings were mostly 1.6 to 3 times too large."}, "notes": ["The gradients are for atoms at rest. Vzz is the tensor's principal value of largest size. A coupling is the size of eQVzz/h, for the isotope's tabulated quadrupole moment Q (Stone, IAEA, INDC(NDS)-0833, 2021). A site's number counts its element's sites in the structure's order.", "The gradients are those of the magnetic state, whose order, uneven filling of the orbitals or slight distortion can give a site a gradient or an asymmetry that the structure's symmetry forbids. Where it makes a site's atoms differ, the largest is given. An NQR line leaves out the hyperfine field of that order, which would split it."], "caution": "Some of these results are doubtful; see the notes after them.", "values": {"sites": {"Ru1": {"Vzz_1e21_V_per_m2": -7.75, "asymmetry": 0.55, "Vzz_axis": "towards a neighbouring Ru", "isotope": "101Ru", "quadrupole_coupling_size_MHz": 86.2, "highest_NQR_line_MHz": 24.6}, "Ru2": {"Vzz_1e21_V_per_m2": 7.9, "asymmetry": 0.73, "Vzz_axis": "along b", "isotope": "101Ru", "quadrupole_coupling_size_MHz": 87.8, "highest_NQR_line_MHz": 24.3}, "Ru3": {"Vzz_1e21_V_per_m2": -6.13, "asymmetry": 0.44, "Vzz_axis": "at 34° to its shortest bond (to Si)", "isotope": "101Ru", "quadrupole_coupling_size_MHz": 68.2, "highest_NQR_line_MHz": 19.7}, "Ru4": {"Vzz_1e21_V_per_m2": -7.74, "asymmetry": 0.57, "Vzz_axis": "at 37° to its shortest bond (to Si)", "isotope": "101Ru", "quadrupole_coupling_size_MHz": 86.1, "highest_NQR_line_MHz": 24.4}, "Ru5": {"Vzz_1e21_V_per_m2": -7.72, "asymmetry": 0.43, "Vzz_axis": "towards a neighbouring Ru", "isotope": "101Ru", "quadrupole_coupling_size_MHz": 85.8, "highest_NQR_line_MHz": 24.9}, "Ru6": {"Vzz_1e21_V_per_m2": -6.33, "asymmetry": 0.57, "Vzz_axis": "at 38° to its shortest bond (to Si)", "isotope": "101Ru", "quadrupole_coupling_size_MHz": 70.4, "highest_NQR_line_MHz": 20.0}, "Si1": {"Vzz_1e21_V_per_m2": 4.2, "asymmetry": 0.38}, "Si2": {"Vzz_1e21_V_per_m2": -2.93, "asymmetry": 0.76}, "Si3": {"Vzz_1e21_V_per_m2": 2.33, "asymmetry": 0.1}, "Si4": {"Vzz_1e21_V_per_m2": 3.3, "asymmetry": 0.67}}}, "structure": {"cell": {"a": 5.013, "b": 12.946, "c": 6.924, "beta": 110.39}, "sites": [["Ru", "2a", 0, 0, 0], ["Ru", "2a", 0.4729, 0, 0.9493], ["Ru", "4b", 0.052, 0.1796, 0.7567], ["Ru", "4b", 0.269, 0.1849, 0.1758], ["Ru", "4b", 0.3413, 0.3963, 0.3267], ["Ru", "4b", 0.4743, 0.1061, 0.5976], ["Si", "2a", 0.0569, 0, 0.6377], ["Si", "2a", 0.4086, 0, 0.297], ["Si", "4b", 0.1688, 0.25, 0.4657], ["Si", "4b", 0.2311, 0.3366, 0.9641]], "relaxed_in": "r²SCAN", "starting_structure": "a calculated one from the Alexandria database"}, "ground_state": {"method": "r²SCAN", "program": "dft", "energy_above_hull_meV_per_atom": 79, "magnetic_order": "ferromagnetic", "kind_of_order_is_decided_in_this_method": false}, "notes_on_the_results": {"notes": ["By Löwdin's projections, Ru1's d orbitals hold 7.36 electrons, and dxy + dx²−y² − (dxz + dyz)/2 − dz² is +0.02, with z along the axis of Vzz; Ru2's d orbitals hold 7.36 electrons, and dxy + dx²−y² − (dxz + dyz)/2 − dz² is +0.03, with z along the axis of Vzz; Ru4's d orbitals hold 7.44 electrons, and dxy + dx²−y² − (dxz + dyz)/2 − dz² is −0.09, with z along the axis of Vzz. These counts move charge from anions to cations, so they compare only between sites with like neighbours, and to about 0.03 electron. A positive imbalance makes Vzz more positive, but uneven p orbitals, which aren't counted, often outweigh it.", "At Si1, Si2, Si3 and Si4, a coarser mesh of k-points may change the gradient by up to a quarter, or by 0.04 × 10²¹ V/m² where it is small.", "The remaining notes are on the crystal's structure and ground state.", "Another structure of this formula, one from the Materials Project in space group Pbam, lies 41 meV per atom below the crystal.", "The magnetic order is undecided, since the lowest states are too close to rank with confidence. DFT often gives a metal weak moments that the real one lacks, so this one's may not be real."]}, "run_times": {"this_property": ["r²SCAN single point with electric field gradients, 2 runs (16 atoms, spin-polarised): 90 s (450 k-points) and 3.0 min (900 k-points) on 16 vCPUs (AMD EPYC).", "r²SCAN single point (16 atoms, 480 k-points, spin-polarised): 97 s on 16 vCPUs (AMD EPYC).", "Together these used 97 vCPU-minutes."]}}